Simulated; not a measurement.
{"formula": "Sc2O3", "space_group": "Ia-3", "property": "point defect", "of": {"defect": "interstitial Mo"}, "method": {"name": "DD-RSH-CAM supercell at one k-point, with the atoms relaxed from where r²SCAN left them after a search in PBEsol, and corrected for its size, with r²SCAN's changes of energy in a larger supercell of 160 atoms", "program": "VASP 6.6.1, with our DFT code for the band gap and the permittivities, and pydefect 0.10.1 for the correction", "known_error": "Only four levels of V to Ni in semiconductors were checked, which were 0.5 eV from measured ones on average and up to 1.2; those tests had no larger supercell, no relaxation in the hybrid and no 4d or 5d guest. This method failed a later check on impurities of many sorts, though it would have passed without the cases in Ge. It missed 6 of 24 measured levels, and we allowed at most a fifth. With each missed one put at a band edge, it was off by 19% of the gap on average, and a guess of mid-gap by 28%. That leaves out 82 more, which it hadn't settled or hadn't been run for. Of the 17 in hosts other than Ge it missed 3, and was off by 14%, against that guess's 25%."}, "notes": ["Each charge's spin was chosen at a k-point that splits degenerate levels, and in PBEsol unless another came close there, so a higher one may be the true one. Only its likeliest places were calculated, so a lower one may have been missed. Only the nearest neighbours are listed, so longer bonds may be left out.", "The remaining notes are on the crystal's structure and ground state.", "The gap in r²SCAN is typically 20 to 30% too narrow, by our tests."], "caution": "Some of these results are doubtful; see the notes after them.", "structure": {"cell": {"a": 9.836}, "sites": [["Sc", "8a", 0, 0, 0], ["Sc", "24d", 0.2859, 0, 0.25], ["O", "48e", 0.0955, 0.1415, 0.6312]], "relaxed_in": "r²SCAN", "starting_structure": "a measured one from the Crystallography Open Database"}, "values": {"host_band_gap_eV": 7.29, "stable_charges": [6, 5, 4, 3, 2, 1, 0], "further_charges_may_be_stable": true, "transition_levels": [{"charges": "+6/+5", "above_valence_band_eV": 1.27, "below_conduction_band_eV": 6.02}, {"charges": "+5/+4", "above_valence_band_eV": 1.8, "below_conduction_band_eV": 5.49}, {"charges": "+4/+3", "above_valence_band_eV": 2.19, "below_conduction_band_eV": 5.09}, {"charges": "+3/+2", "above_valence_band_eV": 3.86, "below_conduction_band_eV": 3.42}, {"charges": "+2/+1", "above_valence_band_eV": 4.01, "below_conduction_band_eV": 3.28}, {"charges": "+1/0", "above_valence_band_eV": 5.34, "below_conduction_band_eV": 1.94}], "capture_of_a_carrier": {"charge_before": 2, "captures": "hole", "zero_phonon_line_eV": 3.86, "relaxation_energy_eV": 1.01, "mean_phonon_energy_meV": null, "huang_rhys_factor": null, "classical_barrier_to_nonradiative_capture_eV": null, "emission_peak_if_radiative_eV": 2.86, "emission_width_at_300_K_eV": 0.66}}, "ground_state": {"method": "r²SCAN", "program": "our DFT code", "energy_above_hull_meV_per_atom": 0, "magnetic_order": "none"}, "notes_on_the_results": {"notes": ["Charges from +6 to 0 were calculated, in a supercell of 80 atoms whose images lie 9.8 Å apart. There, at one mean-value k-point, away from Γ, VASP relaxed 26 defect structures with PBEsol, and then, with r²SCAN, the best at each charge that the defect held. A relaxation stops, often at its first step in the second functional, once it is predicted to gain under 4 meV more in the first or 8 meV in the second, and that gain is counted. One that runs out of steps may have up to 50 meV left. The size correction (after Kumagai and Oba) uses a static permittivity of 15.6.", "VASP then relaxed the perfect cell and seven of the defect's structures in DD-RSH-CAM, on the same lattice. The perfect cell's atoms moved by up to 0.02 Å, which gained 0.05 eV, and the defect's structures were given the same moves beforehand. The valence-band top is the perfect cell's highest level, moved by r²SCAN's step from its k-point to the true top. The gap of 7.29 eV is DD-RSH-CAM's by our DFT code on r²SCAN's structure, plus the 0.05 eV by which relaxing widened it at the cell's k-point. DD-RSH-CAM's share of exact exchange falls from 100% at short range to 24% at long range, which is the inverse of the crystal's electronic permittivity, and is half way between at 0.3 Å.", "With r²SCAN, VASP also relaxed the states that are stable or nearly so in a larger supercell, of 160 atoms whose images lie 13.9 Å apart, and corrected them likewise. That changed their energies by −0.07 eV at +6, −0.08 eV at +5, −0.07 eV at +4, −0.06 eV at +3, −0.03 eV at +2, −0.03 eV at +1 and −0.03 eV at 0. DD-RSH-CAM wasn't run in that cell, and its energies at those charges are given the same changes.", "As the Fermi level rises through the gap, the defect's charge goes from +6 to +5, then +4, then +3, then +2, then +1, then 0. (+6/+5) lies 1.27 eV above the valence-band top and 6.02 eV below the conduction-band bottom. (+5/+4) lies 1.80 eV above the valence-band top and 5.49 eV below the conduction-band bottom. (+4/+3) lies 2.19 eV above the valence-band top and 5.09 eV below the conduction-band bottom. (+3/+2) lies 3.86 eV above the valence-band top and 3.42 eV below the conduction-band bottom. (+2/+1) lies 4.01 eV above the valence-band top and 3.28 eV below the conduction-band bottom. (+1/0) lies 5.34 eV above the valence-band top and 1.94 eV below the conduction-band bottom. No negative state was found to be stable in the gap.", "Counting from the valence-band top, the study from r²SCAN's energies, in HSE06's gap of 5.7 eV, has (+6/+5) at 0.94 eV; (+5/+4) at 1.32 eV; (+4/+3) at 1.64 eV; (+3/+1) at 2.89 eV; (+1/0) at 4.12 eV. That puts (+6/+5) 4.75 eV, (+5/+4) 4.38 eV, (+4/+3) 4.06 eV, (+3/+1) 2.80 eV and (+1/0) 1.58 eV below HSE06's conduction-band bottom.", "At a charge of +4, with two unpaired electrons and 86% of the atoms' spin on one Mo, it has 6 O at 1.94 to 2.11 Å. At a charge of +3, with three unpaired electrons and 86% of the atoms' spin on one Mo, it has 6 O at 2.07 to 2.13 Å. At a charge of +5, with one unpaired electron and 77% of the atoms' spin on one Mo, it has 6 O at 1.84 to 2.10 Å. At a charge of +2, with two unpaired electrons and 85% of the atoms' spin on one Mo, it has 6 O at 2.12 Å. At a charge of +6, it has 6 O at 1.85 to 1.95 Å, and one Sc atom has moved 0.8 Å away from it.", "The defect's own relaxation in DD-RSH-CAM gained 0.22 eV at +6, 0.19 eV at +5, 0.09 eV at +4, 0.05 eV at +3, 0.02 eV at +2, 0.01 eV at +1 and 0.02 eV at 0.", "At a charge of +2 the defect can capture a hole from the valence-band top, which frees 3.86 eV. The atoms then rearrange, by 51.8 amu^½ Å in mass-weighted distance, and give 1.01 eV to phonons, so the emission peaks at 2.86 eV. Of that relaxation, 0.30 eV is the correction for the cell's size, mostly for the ions' polarisation beyond it. The motion and its forces are only those within the cell. An atom moves by 1.5 Å or more, so that distance is too long if a like site lies nearer. By the forces that set off that motion, the phonons' mean energy is 69 meV, and so the Huang–Rhys factor is 15. That makes the band 0.62 eV wide at half its height in the cold, and 0.66 eV at 300 K. The two states' parabolas cross 2.0 eV up, which is the classical barrier to capture without light. Any error in DD-RSH-CAM's gap passes into these energies. One pair of parabolas doesn't describe so long a move, so the phonons' energy, the Huang–Rhys factor and the barrier can't be trusted. This isn't the light of a transition within Mo's own d or f shells, which wasn't calculated. This hybrid's light wasn't checked against measurement.", "Where Mo has a partly filled d or f shell, its levels are less sure, since its starting structures and spins come from semilocal functionals, and a hybrid too can misplace such a shell. No run was made at a negative charge, since the search stops where PBEsol shows no level of the defect's own for more electrons, so such a state isn't ruled out. At a charge of +6 the correction for the cell's size is 5.9 eV. It takes the charge as a point, and hasn't been tested here at so high a charge, so what rests on that state is less sure than usual.", "The charge +2 is stable by only 0.07 eV, which is within this method's error, so it may not be stable at all. In our tests on nine oxides of Zn, Cd or main-group metals, DD-RSH-CAM's gap was always wider than the measured one, by 0.7 eV on average. So this gap may be too wide, and levels may lie nearer one edge or both than is given.", "The functionals r²SCAN, HSE06 and DD-RSH-CAM agree that this defect can turn positive (a donor level), but not on its charges: in r²SCAN it is stable at a charge of +6, +5, +4, +3, +1 and 0; in HSE06 and DD-RSH-CAM at +6, +5, +4, +3, +2, +1 and 0. A level counts here however deep it is, and needn't dope the crystal. Further charges may be stable in each. Of the levels that can be compared, (+1/0) differs most: r²SCAN, HSE06 and DD-RSH-CAM put it 72%, 76% and 73% of the way up their gaps, and differ by 4% of the gap. These results aren't independent: each hybrid starts from r²SCAN's structures and spins and tries no other charge, and r²SCAN takes HSE06's band edges.", "Across a series of dopants between the atoms in this crystal, r²SCAN, HSE06 and DD-RSH-CAM mostly agree on the trend of the levels that all three give as values. Among 12 dopants, 86 pairs of those levels have the same charges and lie at least 5% of the gap apart in some functional, and all three put 81 of these pairs in the same order. That leaves out any level that one of them doesn't settle, on which they may agree less. On whether a dopant can turn positive, negative, both or neither anywhere in the gap, they agree for 13 of the 13 whose stable charges all three give.", "The remaining notes are on the crystal's structure and ground state.", "Only estimates put some other structures of this formula higher, so one may still be lower. They rest partly on a stored DFT result in ABINIT's r²SCAN, shifted by a fit to the scale of our DFT code's r²SCAN, and partly on a structure that a learned potential relaxed, and DFT didn't."]}, "run_times": {"this_property": ["Our DFT code, r²SCAN DFPT permittivity and Born charges with their ground state (40 atoms, 3×3×3 k-mesh, further k-points of its own for the field's response): 35 s on 16 vCPUs (AMD EPYC).", "Our DFT code, RPA@r²SCAN dielectric matrix at one q-point with its ground state (40 atoms, 1 k-point, 1,985 empty bands, 150 eV screening cutoff): 77 s on 16 vCPUs (Intel Xeon).", "Our DFT code, DD-RSH-CAM single point (40 atoms, 3×3×3 k-mesh): 1.9 min on 16 vCPUs (AMD EPYC).", "Our DFT code, DD-RSH-CAM's screened stand-in single point with band energies (40 atoms, 3×3×3 k-mesh, bands at 3 k-points): 4.7 min on 16 vCPUs (Intel Xeon).", "Our DFT code, r²SCAN single point (40 atoms, 3×3×3 k-mesh): 9 s on 4 vCPUs (AMD EPYC).", "Our DFT code, HSE06 single point with band energies (40 atoms, 3×3×3 k-mesh, bands at 3 k-points): 2.1 min on 16 vCPUs (AMD EPYC).", "Our DFT code, r²SCAN single point with band energies (40 atoms, 4×4×4 k-mesh, bands at 4 k-points): 6 s on 16 vCPUs (AMD EPYC).", "Our DFT code, r²SCAN DFPT Γ-point phonons, permittivity and Born charges with their ground state (40 atoms, 3×3×3 k-mesh, further k-points of its own for the field's response): 77 s on 16 vCPUs (AMD EPYC).", "pydefect, finite-size charge corrections, 44 runs: 2 to 3 s each on 4 vCPUs, summing to 1.8 min.", "Its runs, timed or not, include those on the perfect crystal, and the semilocal search for the defect's structures."]}}